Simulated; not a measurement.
{"formula": "CaPt6Ga12", "space_group": "R-3m", "property": "Bader charges", "method": {"name": "r²SCAN, with Bader's analysis of the density", "program": "our DFT code", "known_error": "In our tests on over 100 crystals, our DFT code's and VASP's mean charges of an element differed by 0.01 e in the median, and by about 0.3 e at most, in perchlorates, where our DFT code's match a calculation with all the electrons."}, "notes": ["Sites are numbered by element in the order of the structure's list, and are given only where an element's atoms differ by 0.05 e or more.", "A Bader charge is not an oxidation state: in a salt it's usually smaller, and in an alloy it also counts how the atoms share the space.", "Our own script averages the atoms' charges, and gives any maximum of the density on a bond between two like atoms of a non-metal or metalloid to those atoms.", "Electrons between the atoms, as in an electride, count as an atom's unless the density has a maximum there.", "The values leave out spin–orbit coupling."], "values": {"mean_charges_e": {"Ca": 1.43, "Pt": -1.16, "Ga": 0.46}, "charges_of_unlike_sites_e": {"Ga1": 0.59, "Ga2": 0.34}, "mean_basin_volumes_Å3": {"Ca": 15.7, "Pt": 22.2, "Ga": 14.6}}, "structure": {"cell": {"a": 11.336, "c": 8.732}, "sites": [["Ca", "3a", 0, 0, 0], ["Pt", "18h", 0.1428, 0.8572, 0.5726], ["Ga", "18g", 0.3886, 0, 0.5], ["Ga", "18h", 0.0845, 0.9155, 0.3107]], "relaxed_in": "r²SCAN", "starting_structure": "a calculated one from the Alexandria database"}, "ground_state": {"method": "r²SCAN", "program": "our DFT code", "energy_above_hull_meV_per_atom": 71, "magnetic_order": "none"}, "run_times": {"this_property": ["Our DFT code, r²SCAN single point with Bader charges (19 atoms, 7×7×7 k-mesh): 26 s on 16 vCPUs (Intel Xeon)."]}}